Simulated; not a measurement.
{"formula": "Ga3AlAs4", "space_group": "P-43m", "property": "a dopant's or impurity's charge states, levels and formation energy", "of": {"defect": "V on Ga's site"}, "series": ["Guests on Ga's site in Ga3AlAs4 (P-43m)", "V on Ga's site in different crystals"], "results": {"r²SCAN": {"method": {"name": "r²SCAN supercell at one k-point, searched from several starting structures in PBEsol, corrected for its size, and set against HSE06's band edges, with the energies of the states that are stable or nearly so from a larger supercell of 96 atoms at four k-points", "program": "VASP 6.6.1 for the supercells and the alignment of the band edges, and our DFT code for the host's permittivities, gap in HSE06 and competing phases, with our own scripts for the search, the relaxations and the size correction", "known_error": "As it's run here, against 45 measured levels of 3d metals on a site (19 in Si or Ge), this method was 0.21 eV off on average, or 17% of the gap (101% at worst), and mostly too high, where guessing mid-gap is 24% off. Any that it didn't find in the gap (8) count as at its edge. That missed our pass mark, since it often mistook the change from one guest to another. As it's run here, 30 levels of 3d metals were 0.19 eV from measured ones on average, or 22% of their mean depth, and mostly too high. Any that it didn't find in the gap (1) count as at its edge. The tests of the method as it's run here weren't blind: the calculation, and our rules for which values count, were refined after results on those cases had been seen, though nothing was fitted to them. With earlier builds and no larger supercell, a blind test passed our mark on 28 levels of Ti to Cu, nearly all in tetrahedral semiconductors, whose depths were 0.18 eV from measured ones on average (21% of the mean depth), though both in gaps of over 3.5 eV were 0.8 eV too high. Formation energies were checked only for 8 interstitial 3d metals in Si, and were 0.43 eV (16%) from measured ones on average, and mostly too low.", "formation_energies": "They are VASP's, all lowered by 0.03 eV, which is our DFT code's difference from it on single points at a charge of 0, each with its own elements. That is because VASP's PAW files here are lighter."}, "values": {"host_band_gap_in_HSE06_eV": 1.67, "stable_charges": [0, -1], "transition_levels": [{"charges": "0/-1", "above_valence_band_eV": 1.45, "below_conduction_band_eV": 0.22}], "formation_energy_with_fermi_level_at_valence_band_top_eV": {"0": 1.2, "-1": 2.65, "-2": 4.89}, "formation_energy_with_fermi_level_in_mid_gap_eV": 1.2, "growth_for_these_energies": {"favours_the_defect": "most", "chemical_potentials_from_elements_at_0_K_eV": {"V": -0.57, "Ga": -0.15}, "in_equilibrium_with": ["solid GaAs from the Materials Project", "solid VAs from the Materials Project"]}, "unpaired_electrons": {"0": 2, "-1": 3}, "capture_of_a_carrier": {"check_of_the_relaxation_energy": {"method": "r²SCAN in VASP, on its own structures, corrected for each cell's size", "in_the_first_supercell_at_one_k_point_eV": 0.14, "in_96_atoms_with_four_k_points_eV": 0.17}, "charge_before": -1, "captures": "hole", "zero_phonon_line_eV": 1.45, "relaxation_energy_eV": 0.14, "mean_phonon_energy_meV": 23, "huang_rhys_factor": 6.0, "classical_barrier_to_nonradiative_capture_eV": 3.08, "emission_peak_if_radiative_eV": 1.31, "emission_width_at_300_K_eV": 0.21}}, "bader_charges": {"method": "Bader's partition of r²SCAN's density in our DFT code, on VASP's structures and spins, in units of e. They are usually much smaller than formal charges.", "by_the_cell's_charge": {"0": {"guest": 1.24, "atom_that_it_replaces": 0.77, "nearest_neighbours": [{"element": "As", "count": 4, "mean_charge": -1.22, "in_the_perfect_crystal": -1.1}]}, "−1": {"guest": 1.11, "atom_that_it_replaces": 0.77, "nearest_neighbours": [{"element": "As", "count": 4, "mean_charge": -1.27, "in_the_perfect_crystal": -1.1}]}}}, "second_code": {"method": "Our DFT code repeated the stable states in r²SCAN as single points on VASP's structures and spins, with its own PAW files and its own energies of the elements. It then searched each for a lower electronic state, with the spin free and the atoms held. The structures, the band edges, any change in a larger supercell and any hydrogen-like estimate are taken from the first calculation, so those aren't checked.", "levels_above_valence_band": {"(0/−1)": {"VASP_eV": 1.45, "dft_eV": 1.45, "difference_as_percent_of_the_gap": -0.1}}, "formation_energy_from_the_elements_in_mid_gap": {"VASP_eV": 0.8, "dft_eV": 0.77, "difference_as_percent": -3.6}, "search_by_charge": {"0": "It found no state more than 0.05 eV lower.", "−1": "It found no state more than 0.05 eV lower."}}}, "HSE06": {"method": {"name": "HSE06 supercell at one k-point, with the atoms relaxed from where r²SCAN left them after a search in PBEsol, and corrected for its size, with r²SCAN's changes of energy in a larger supercell of 96 atoms at four k-points", "program": "Our DFT code, after the semilocal runs in VASP 6.6.1, with our own scripts for the search, the relaxations and the size correction", "known_error": "As it's run here, against 45 measured levels of 3d metals on a site (19 in Si or Ge), this method was 0.18 eV off on average, or 16% of the gap (101% at worst), where guessing mid-gap is 24% off. Any that it didn't find in the gap (7) count as at its edge. That missed our pass mark, since it often mistook the change from one guest to another. As it's run here, 30 levels of 3d metals were 0.18 eV from measured ones on average, or 21% of their mean depth. Any that it didn't find in the gap (5) count as at its edge. The tests of the method as it's run here weren't blind: the calculation, and our rules for which values count, were refined after results on those cases had been seen, though nothing was fitted to them."}, "values": {"host_band_gap_eV": 1.67, "stable_charges": [0, -1], "transition_levels": [{"charges": "0/-1", "above_valence_band_eV": 1.33, "below_conduction_band_eV": 0.35}], "capture_of_a_carrier": {"check_of_the_relaxation_energy": {"method": "r²SCAN in VASP, on its own structures, corrected for each cell's size", "in_the_first_supercell_at_one_k_point_eV": 0.14, "in_96_atoms_with_four_k_points_eV": 0.17}, "charge_before": -1, "captures": "hole", "zero_phonon_line_eV": 1.33, "relaxation_energy_eV": 0.17, "mean_phonon_energy_meV": 25, "huang_rhys_factor": 6.8, "classical_barrier_to_nonradiative_capture_eV": 1.99, "emission_peak_if_radiative_eV": 1.16, "emission_width_at_300_K_eV": 0.23}}}, "DD-RSH-CAM": {"method": {"name": "DD-RSH-CAM supercell at one k-point, with the atoms relaxed from where r²SCAN left them after a search in PBEsol, and corrected for its size, with r²SCAN's changes of energy in a larger supercell of 96 atoms at four k-points", "program": "Our DFT code, after the semilocal runs in VASP 6.6.1, with our own scripts for the search, the relaxations and the size correction", "known_error": "As it's run here, against 42 measured levels of 3d metals on a site (19 in Si or Ge), this method was 0.23 eV off on average, or 19% of the gap (89% at worst), where guessing mid-gap is 24% off. Any that it didn't find in the gap (7) count as at its edge. That missed our pass mark, since it often mistook the change from one guest to another. It gave no value for 3 more. As it's run here, 27 levels of 3d metals were 0.44 eV from measured ones on average, or 51% of their mean depth. We count that as a miss. Any that it didn't find in the gap (7) count as at its edge. It gave no value for 3 more, which may be the harder ones. The tests of the method as it's run here weren't blind: the calculation, and our rules for which values count, were refined after results on those cases had been seen, though nothing was fitted to them."}, "values": {"stable_charges": [0, -1], "transition_levels": [{"charges": "0/-1", "above_valence_band_eV": 1.21, "below_conduction_band_eV": 0.69}], "capture_of_a_carrier": {"check_of_the_relaxation_energy": {"method": "r²SCAN in VASP, on its own structures, corrected for each cell's size", "in_the_first_supercell_at_one_k_point_eV": 0.14, "in_96_atoms_with_four_k_points_eV": 0.17}, "charge_before": -1, "captures": "hole", "zero_phonon_line_eV": 1.21, "relaxation_energy_eV": 0.21, "mean_phonon_energy_meV": 25, "huang_rhys_factor": 8.3, "classical_barrier_to_nonradiative_capture_eV": 1.22, "emission_peak_if_radiative_eV": 1.0, "emission_width_at_300_K_eV": 0.25}}}}, "formation_energy_from_the_elements_in_mid_gap": {"about": "The guest comes from its element at 0 K, and any atom that it replaces returns to its own, so no compound limits their chemical potentials. The Fermi level is in the middle of HSE06's gap, and each method has its own lowest charge there. The elements have r²SCAN's structures and magnetic orders in each method, but for weak moments and moves worth under 0.05 eV, and any change that r²SCAN found in a larger supercell is added in each. Unless it's noted otherwise, the r²SCAN and rev-vdW-DF2 values are VASP's, shifted by our DFT code's difference from it on single points in r²SCAN. The HSE06 value comes from the same code and supercells as its levels, with no dispersion forces. The rev-vdW-DF2 value comes from single points in VASP on r²SCAN's structures and spins, at each charge within 0.5 eV of the lowest in r²SCAN. HSE06's and rev-vdW-DF2's formation energies haven't been checked against measurements. HSE06's value rests on elemental V, and a hybrid is poorly suited to a metal with partly filled d bands.", "r²SCAN": {"program": "VASP, shifted towards our DFT code", "charge": 0, "energy_eV": 0.77}, "HSE06": {"program": "our DFT code", "charge": 0, "energy_eV": 0.27, "by_charge_with_fermi_level_at_valence_band_top_eV": {"0": 0.27, "−1": 1.6}}, "rev-vdW-DF2": {"program": "VASP, shifted towards our DFT code", "charge": 0, "energy_eV": 1.32}, "agreement": {"on_the_sign": "they agree", "spread_eV": 1.05, "spread_as_percent_of_the_mean_size": 133}}, "explaining_quantities": {"about": "These are for the first supercell, and the charges that came out stable, except those whose energy is only an estimate. Each functional relaxes from the last one's structure, and stops once it's predicted to gain under 8 meV more (16 in r²SCAN, after its first step), so distances may be a few hundredths of an Å off its own minimum, or still the last one's. One k-point can split bonds that should be equal, by as much as 6% for a soft centre in a narrow gap, and so a splitting of that size doesn't show a real distortion. A guest's move off its site may be false too. Orbitals are Kohn–Sham ones at the supercell's one k-point, which misses the band edges, and count from that functional's own valence-band top with no correction for the cell's charge, so they aren't transition levels. The nearest atoms needn't all be bonded.", "host_band_edges_on_r²SCAN's_structure_with_the_mean_potentials_aligned": {"r²SCAN": {"valence_band_top_eV": 0.0, "conduction_band_bottom_eV": 1.28}, "HSE06": {"valence_band_top_eV": -0.18, "conduction_band_bottom_eV": 1.49}}, "host_static_permittivity_in_r²SCAN_principal_values": [12.6, 12.6, 12.6], "r²SCAN": {"moments_and_shares": "within VASP's atomic spheres", "nearest_atoms_of_the_replaced_atom_Å": {"As": [2.46, 2.46, 2.46, 2.46]}, "by_charge": {"0": {"nearest_atoms_Å": {"As": [2.47, 2.47, 2.48, 2.48]}, "guest_off_its_site_Å": 0.01, "largest_move_of_a_host_atom_Å": 0.03, "the_cell's_moment_μB": 2, "moment_on_the_guest_μB": 1.95, "highest_filled_orbital": {"eV": -0.35, "percent_on_the_guest": 71}, "lowest_empty_orbital": {"eV": 1.22, "percent_on_the_guest": 68}}, "-1": {"nearest_atoms_Å": {"As": [2.49, 2.49, 2.51, 2.51]}, "guest_off_its_site_Å": 0.15, "largest_move_of_a_host_atom_Å": 0.15, "the_cell's_moment_μB": 3, "moment_on_the_guest_μB": 2.39, "highest_filled_orbital": {"eV": 1.03, "percent_on_the_guest": 69}, "lowest_empty_orbital": {"eV": 1.79, "percent_on_the_guest": 59}}}}, "HSE06": {"moments_and_shares": "Hirshfeld's and Voronoi's, in our DFT code", "nearest_atoms_of_the_replaced_atom_Å": {"As": [2.46, 2.46, 2.46, 2.46]}, "by_charge": {"0": {"no_atom_moved_in_this_functional": true, "nearest_atoms_Å": {"As": [2.47, 2.47, 2.48, 2.48]}, "guest_off_its_site_Å": 0.01, "largest_move_of_a_host_atom_Å": 0.03, "the_cell's_moment_μB": 2, "moment_on_the_guest_μB": 2.03, "highest_filled_orbital": {"eV": -0.67, "percent_on_the_guest": 5}, "lowest_empty_orbital": {"eV": 1.74, "percent_on_the_guest": 49}}, "-1": {"nearest_atoms_Å": {"As": [2.5, 2.5, 2.52, 2.53]}, "guest_off_its_site_Å": 0.15, "largest_move_of_a_host_atom_Å": 0.17, "the_cell's_moment_μB": 3, "moment_on_the_guest_μB": 2.62, "highest_filled_orbital": {"eV": 0.61, "percent_on_the_guest": 48}, "lowest_empty_orbital": {"eV": 2.27, "percent_on_the_guest": 13}}}}, "DD-RSH-CAM": {"moments_and_shares": "Hirshfeld's and Voronoi's, in our DFT code", "nearest_atoms_of_the_replaced_atom_Å": {"As": [2.46, 2.46, 2.46, 2.46]}, "by_charge": {"0": {"no_atom_moved_in_this_functional": true, "nearest_atoms_Å": {"As": [2.48, 2.48, 2.48, 2.48]}, "guest_off_its_site_Å": 0.01, "largest_move_of_a_host_atom_Å": 0.03, "the_cell's_moment_μB": 2, "moment_on_the_guest_μB": 2.06, "highest_filled_orbital": {"eV": -0.67, "percent_on_the_guest": 2}, "lowest_empty_orbital": {"eV": 1.94, "percent_on_the_guest": 44}}, "-1": {"nearest_atoms_Å": {"As": [2.53, 2.53, 2.55, 2.55]}, "guest_off_its_site_Å": 0.16, "largest_move_of_a_host_atom_Å": 0.2, "the_cell's_moment_μB": 3, "moment_on_the_guest_μB": 2.7, "highest_filled_orbital": {"eV": 0.26, "percent_on_the_guest": 34}, "lowest_empty_orbital": {"eV": 2.35, "percent_on_the_guest": 5}}}}}, "structure": {"host": {"relaxed_in": "r²SCAN", "relaxed_by": "our DFT code", "cell": {"a": 5.671}, "sites": [["Ga", "3c", 0, 0.5, 0.5], ["Al", "1a", 0, 0, 0], ["As", "4e", 0.2498, 0.2498, 0.2498]], "starting_structure": "an ordered model of a disordered alloy, made by putting other elements into a structure from the Materials Project or the Crystallography Open Database and relaxing it with the learned potential PET-OMat"}, "defect_in_r²SCAN": {"supercell_vectors_Å": [[-5.671, -5.671, 5.671], [-5.671, 5.671, 5.671], [-5.671, 0.0, -11.342]], "the_16_nearest_atoms_from_the_guest_by_charge_Å": {"0": [["As", 1.43, 1.43, 1.42], ["As", -1.42, 1.43, -1.43], ["As", -1.43, -1.44, 1.43], ["As", 1.43, -1.43, -1.43], ["Al", 0.01, 2.84, 2.84], ["Al", 0.01, -2.84, 2.83], ["Ga", -2.84, 0.0, 2.84], ["Al", 0.0, -2.84, -2.85], ["Ga", 2.85, 0.0, 2.84], ["Ga", -2.84, -2.85, -0.01], ["Al", 0.0, 2.84, -2.85], ["Ga", -2.84, 2.85, -0.01], ["Ga", -2.84, 0.0, -2.85], ["Ga", 2.85, -2.85, -0.01], ["Ga", 2.86, 2.85, -0.01], ["Ga", 2.85, 0.0, -2.85]], "-1": [["As", 1.5, -1.28, -1.51], ["As", -1.49, -1.33, 1.48], ["As", 1.43, 1.55, 1.36], ["As", -1.36, 1.54, -1.44], ["Al", 0.0, -2.7, 2.83], ["Ga", -2.84, -2.71, 0.0], ["Al", 0.05, -2.69, -2.88], ["Ga", 2.87, -2.69, -0.07], ["Ga", 2.85, 0.17, 2.79], ["Ga", -2.8, 0.17, -2.85], ["Ga", -2.86, 0.12, 2.85], ["Ga", -2.79, 2.96, -0.06], ["Al", 0.05, 2.96, 2.79], ["Ga", 2.9, 0.12, -2.9], ["Ga", 2.86, 2.96, 0.0], ["Al", 0.01, 2.97, -2.86]]}}}, "notes": {"on all the methods": ["Charges from +2 to −4 were calculated, in a supercell of 48 atoms whose images lie 9.8 Å apart. There, at one mean-value k-point, away from Γ, VASP relaxed 47 defect structures with PBEsol, and then, with r²SCAN, the best at each charge that the defect held. A relaxation stops, often at its first step in the second functional, once it is predicted to gain under 4 meV more in the first or 8 meV in the second (16 after its first step), and that gain is counted. One that runs out of steps may have up to 50 meV left. The size correction (after Kumagai and Oba) uses a static permittivity of 12.6. Of the structures in PBEsol, 12 began from random distortions, at charges of +1, 0 and −1. Where PBEsol left other forms near the best there, the lowest few were relaxed in r²SCAN too. That stage found no clearly lower state that is counted.", "Only the nearest neighbours are listed, so longer bonds may be left out.", "Every value leaves out spin–orbit coupling, which in r²SCAN narrows the host's gap by 0.10 eV (8%).", "The host was relaxed with its symmetry kept. On a coarser k-mesh that both codes took, VASP's gap with the supercell's PAW files differs from our DFT code's in HSE06 by −0.017 eV (−1.0%), and in DD-RSH-CAM by −0.084 eV (−4.5%). The conduction-band bottom is set by our DFT code's gap, so depths below it from VASP's cells would change by as much against VASP's own.", "DD-RSH-CAM's share of exact exchange comes from the electronic permittivity in r²SCAN, and wasn't made self-consistent. Fitted to the screening in the random-phase approximation on r²SCAN's bands, its inverse range is 1.20 Å⁻¹.", "The search can still miss a lower structure. In 91 settled defects of a random sample, twelve further random starting structures at each charge that they held lowered the least energy at some Fermi level by over 0.1 eV in 11, in r²SCAN's first supercell. The median of those falls was 0.4 eV (17% of the gap), and the largest 1.9 eV. Counting unstable charges too, 27 of 424 states fell by over 0.1 eV. This record's values include no such further random structures.", "To scale any error here, 0.1 eV is 6% of this crystal's gap in HSE06. The tests and other runs of ours that the methods' notes cite mostly used earlier builds of the programs."], "on r²SCAN": ["Aligned by the mean electrostatic potential, HSE06's valence-band top lies 0.18 eV below r²SCAN's, and its conduction-band bottom 0.21 eV above r²SCAN's, whose gap is 1.28 eV with the supercell's settings. Unless it is said below, a deep level stays put while those edges move, so its depth changes by that edge's shift.", "With r²SCAN, VASP also relaxed the states that are stable or nearly so in a larger supercell, of 96 atoms whose images lie 13.9 Å apart, and corrected them likewise. That changed their energies by −0.14 eV at 0 and −0.07 eV at −1. In that cell they and the perfect crystal were last relaxed with four k-points in place of one, which by itself changed their energies by up to 0.06 eV. One more state was run in that cell, but at a charge of +1, a carrier that was held in the first cell didn't stay localised there by our test, which can be too strict, so its energy is less sure. The results include those changes, while the structures and the relaxation that follows a capture are the first cell's. Any other charge takes the change of the nearest one that was repeated. Counting from the valence-band top, the first cell alone gave (0/−1) at 1.38 eV. A still larger cell might move the formation energy by up to as much again, either way.", "No positive state was found to be stable in the gap (though the crossing (+1/0) lies only 0.20 eV inside the valence band).", "At a charge of 0, with two unpaired electrons and 88% of the atoms' spin on one V, it has 4 As at 2.48 Å, where Ga had 4 As at 2.46 Å. At a charge of −1, with three unpaired electrons and 88% of the atoms' spin on one V, it has 4 As at 2.50 Å, where Ga had 4 As at 2.46 Å.", "These energies put the crystal 3 meV per atom above its competing phases of other formulas, which is within the functional's error, so it is taken as level with them, which narrows the chemical potentials' range or fixes them.", "At a charge of −1 the defect can capture a hole from the valence-band top, which frees 1.45 eV. The atoms then move, by 2.2 amu^½ Å in mass-weighted distance, and give 0.14 eV to phonons, so the emission peaks at 1.31 eV. Of that relaxation, 0.03 eV is the correction for the cell's size, mostly for the ions' polarisation beyond it. The motion and its forces are only those within the cell. By the forces that set off that motion, the phonons' mean energy is 23 meV, and so the Huang–Rhys factor is 6.0. That makes the band 0.13 eV wide at half its height in the cold, and 0.21 eV at 300 K. The two states' parabolas cross 3.1 eV up, which is the classical barrier to capture without light. Any error in HSE06's gap passes into these energies. Stiff modes rule the phonons' mean energy, so the Huang–Rhys factor is a lower bound. This isn't the light of a transition within V's own d or f shells, which wasn't calculated. In our tests of an earlier version of this method in GaN, emission peaks were 0.15 to 0.9 eV too low, or 4 to 26% of its gap.", "Where V has a partly filled d or f shell, its levels are less sure, since r²SCAN misplaces such a shell.", "With the Fermi level at the valence-band top, the formation energy is 7.45 eV at a charge of −3. By these runs that charge is never stable, and in a larger cell the defect may not keep it.", "No formation energy is given at a charge of −4, where the spin that lay lowest in PBEsol had some of its charge in a band, so that the one that was kept may be an excited state.", "The chemical potentials rest on energies at 0 K in r²SCAN, by our DFT code, of the elements, the host and any competing phases, each relaxed within its symmetry and searched for lower magnetic states in small cells. Those phases were picked from lists of known and predicted crystals by earlier calculations and learned potentials' estimates, so one may have been missed. Unmeasured cells that seem to be only the host with a little of the guest weren't counted.", "The formation energy depends only on the difference between the two chemical potentials, and other pairs may give the same."], "on HSE06": ["Our DFT code then relaxed the perfect cell and eight of the defect's structures in HSE06, on the same lattice. The perfect cell's atoms hardly moved. The valence-band top and the gap of 1.67 eV are HSE06's by our DFT code for the crystal's own cell, whose atoms were relaxed likewise, but on a k-mesh and with its symmetry kept. That hardly changed the gap.", "At each structure's end our DFT code searched for a lower electronic state, with the net spin free. The atoms were held in that search, so it can miss a state that is lower only once they have moved. For the states that count it found none more than 0.03 eV lower.", "With r²SCAN, VASP also relaxed the states that are stable or nearly so in a larger supercell, of 96 atoms whose images lie 13.9 Å apart, and corrected them likewise. That changed their energies by −0.14 eV at 0 and −0.07 eV at −1. In that cell they and the perfect crystal were last relaxed with four k-points in place of one, which by itself changed their energies by up to 0.06 eV. One more state was run in that cell, but at a charge of +1, a carrier that was held in the first cell didn't stay localised there by our test, which can be too strict, so its energy is less sure. HSE06 wasn't run in that cell, and its energies at those charges are given the same changes. Any other charge takes the change of the nearest one that was repeated.", "As the Fermi level rises through the gap, the defect's charge goes from 0 to −1. (0/−1) lies 1.33 eV above the valence-band top and 0.35 eV below the conduction-band bottom. No positive state was found to be stable in the gap.", "Counting from the valence-band top, the study from r²SCAN's energies, in the same gap, has (0/−1) at 1.45 eV.", "At a charge of 0, with two unpaired electrons and 94% of the atoms' spin on one V, it has 4 As at 2.48 Å, where Ga had 4 As at 2.46 Å. At a charge of −1, with three unpaired electrons and 87% of the atoms' spin on one V, it has 4 As at 2.51 Å, where Ga had 4 As at 2.46 Å.", "In HSE06 some of the charge is in a band at a charge of −3 and −4, so those are left out.", "The defect's own relaxation in HSE06 gained 0.01 eV at +2, 0.00 eV at +1, 0.00 eV at 0, 0.01 eV at −1 and 0.01 eV at −2.", "At a charge of −1 the defect can capture a hole from the valence-band top, which frees 1.33 eV. The atoms then move, by 2.3 amu^½ Å in mass-weighted distance, and give 0.17 eV to phonons, so the emission peaks at 1.16 eV. Of that relaxation, 0.03 eV is the correction for the cell's size, mostly for the ions' polarisation beyond it. The motion and its forces are only those within the cell. By the forces that set off that motion, the phonons' mean energy is 25 meV, and so the Huang–Rhys factor is 6.8. That makes the band 0.15 eV wide at half its height in the cold, and 0.23 eV at 300 K. The two states' parabolas cross 2.0 eV up, which is the classical barrier to capture without light. Any error in HSE06's gap passes into these energies. Stiff modes rule the phonons' mean energy, so the Huang–Rhys factor is a lower bound. This isn't the light of a transition within V's own d or f shells, which wasn't calculated. This hybrid's light, as it's calculated here, wasn't checked against measurement.", "Where V has a partly filled d or f shell, its levels are less sure, since its starting structures and spins come from semilocal functionals, and a hybrid too can misplace such a shell."], "on DD-RSH-CAM": ["Our DFT code then relaxed the perfect cell and eight of the defect's structures in DD-RSH-CAM, on the same lattice. The perfect cell's atoms moved by up to 0.01 Å, which gained 0.01 eV, and the defect's structures were given the same moves beforehand. That widened the gap by 0.01 eV. DD-RSH-CAM's share of exact exchange falls from 100% at short range to 9% at long range, which is the inverse of the crystal's electronic permittivity, and is half way between at 0.4 Å.", "At each structure's end our DFT code searched for a lower electronic state, with the net spin free. The atoms were held in that search, so it can miss a state that is lower only once they have moved. At a charge of +2 it found a state 0.20 eV lower, with a net moment of 2.0 μB, which isn't counted, since a carrier is in a band or a wide orbital there, which gains too much by exchange with itself in so small a cell.", "With r²SCAN, VASP also relaxed the states that are stable or nearly so in a larger supercell, of 96 atoms whose images lie 13.9 Å apart, and corrected them likewise. That changed their energies by −0.14 eV at 0 and −0.07 eV at −1. In that cell they and the perfect crystal were last relaxed with four k-points in place of one, which by itself changed their energies by up to 0.06 eV. One more state was run in that cell, but at a charge of +1, a carrier that was held in the first cell didn't stay localised there by our test, which can be too strict, so its energy is less sure. DD-RSH-CAM wasn't run in that cell, and its energies at those charges are given the same changes. Any other charge takes the change of the nearest one that was repeated.", "As the Fermi level rises through the gap, the defect's charge goes from 0 to −1. (0/−1) lies 1.21 eV above the valence-band top and 0.69 eV below the conduction-band bottom. No positive state was found to be stable in the gap.", "Counting from the valence-band top, the study from r²SCAN's energies, in HSE06's gap of 1.7 eV, has (0/−1) at 1.45 eV. That puts (0/−1) 0.22 eV below HSE06's conduction-band bottom.", "At a charge of 0, with two unpaired electrons and 94% of the atoms' spin on one V, it has 4 As at 2.48 Å, where Ga had 4 As at 2.46 Å. At a charge of −1, with three unpaired electrons and 90% of the atoms' spin on one V, it has 4 As at 2.54 Å, where Ga had 4 As at 2.46 Å.", "In DD-RSH-CAM some of the charge is in a band at a charge of −2, −3 and −4, so those are left out.", "The defect's own relaxation in DD-RSH-CAM gained 0.01 eV at +2, 0.01 eV at +1, 0.00 eV at 0 and 0.03 eV at −1.", "At a charge of −1 the defect can capture a hole from the valence-band top, which frees 1.21 eV. The atoms then move, by 2.6 amu^½ Å in mass-weighted distance, and give 0.21 eV to phonons, so the emission peaks at 1.00 eV. Of that relaxation, 0.03 eV is the correction for the cell's size, mostly for the ions' polarisation beyond it. The motion and its forces are only those within the cell. By the forces that set off that motion, the phonons' mean energy is 25 meV, and so the Huang–Rhys factor is 8.3. That makes the band 0.17 eV wide at half its height in the cold, and 0.25 eV at 300 K. The two states' parabolas cross 1.2 eV up, which is the classical barrier to capture without light. Any error in DD-RSH-CAM's gap passes into these energies. Stiff modes rule the phonons' mean energy, so the Huang–Rhys factor is a lower bound. This isn't the light of a transition within V's own d or f shells, which wasn't calculated. This hybrid's light, as it's calculated here, wasn't checked against measurement.", "Where V has a partly filled d or f shell, its levels are less sure, since its starting structures and spins come from semilocal functionals, and a hybrid too can misplace such a shell."]}, "run_times": ["HSE06 single point, with a search for lower states, in our DFT code, 2 runs (48 atoms): 184 to 250 s each on 8 vCPUs (AMD EPYC).", "HSE06 relaxation, with a search for lower states, in our DFT code, 9 runs (48 atoms): 74 to 2,317 s each on 8 vCPUs (AMD EPYC, Intel Xeon).", "HSE06 band edges of the host in our DFT code, 2 runs (8 atoms): 12 s each on 16 vCPUs (AMD EPYC).", "HSE06 relaxation of the host's own cell in our DFT code (8 atoms): 14 s on 8 vCPUs (AMD EPYC).", "DD-RSH-CAM single point, with a search for lower states, in our DFT code, 2 runs (48 atoms): 190 to 367 s each on 8 vCPUs (AMD EPYC).", "DD-RSH-CAM relaxation, with a search for lower states, in our DFT code, 9 runs (48 atoms): 203 to 1,682 s each on 8 vCPUs (AMD EPYC, Intel Xeon).", "DD-RSH-CAM band edges of the host in our DFT code, 2 runs (8 atoms): 10 to 16 s each on 16 vCPUs (AMD EPYC, Intel Xeon).", "DD-RSH-CAM relaxation of the host's own cell in our DFT code (8 atoms): 29 s on 8 vCPUs (Intel Xeon).", "HSE06 single point of a reference in our DFT code, 2 runs (1 to 4 atoms): 14 to 24 s each on 8 vCPUs (AMD EPYC).", "r²SCAN single point, with a search for lower states, in our DFT code, 3 runs (48 atoms): 27 to 93 s each on 8 vCPUs (AMD EPYC).", "r²SCAN single point of a reference in our DFT code, 2 runs (1 to 4 atoms): 3 to 4 s each on 8 vCPUs (AMD EPYC)."]}